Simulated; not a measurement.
{"formula": "Ge3(PO4)F3", "space_group": "R3", "property": "Pockels effect", "method": {"name": "r²SCAN perturbation theory for χ⁽²⁾, the Raman tensors, the Born charges and the vibrations at Γ, in a clamped cell at 0 K and at low optical frequency", "program": "The DFT code, with our own scripts for combining those by Veithen, Gonze and Ghosez's formula", "known_error": "In our tests of χ⁽²⁾, from which the electrons' part follows, on 17 crystals with gaps over 1.5 eV in r²SCAN, a main entry was typically 15% from the one measured with infrared light and at worst 3 times it, in NaNO₂, and small entries were far rougher."}, "notes": ["The electrons' response keeps r²SCAN's own gap, which is about 4.9 eV on its k-mesh, though a mesh can miss the band edges. The electrons' part of r doesn't rest on the vibrations, and is given for its own best directions.", "The remaining notes are on the crystal's structure and ground state.", "The gap in r²SCAN is typically 20 to 30% too narrow, by our tests."], "caution": "The crystal's structure or ground state is in some doubt; see the notes after the results.", "values": {"largest_r_pm_per_V": null, "largest_n3r_pm_per_V": null, "largest_n3r_over_the_permittivity_along_the_field_pm_per_V": null, "largest_electrons_part_pm_per_V": 0.32, "refractive_indices_for_light_polarised": {"across c": 1.733, "along c": 1.748}}, "structure": {"cell": {"a": 11.607, "c": 4.557}, "sites": [["Ge", "9b", 0.1005, 0.5391, 0], ["P", "3a", 0, 0, 0.8659], ["O", "3a", 0, 0, 0.529], ["O", "9b", 0.0938, 0.9507, 0.9725], ["F", "9b", 0.1299, 0.3965, 0.0701]], "relaxed_in": "r²SCAN", "starting_structure": "a calculated one from the Open Quantum Materials Database"}, "ground_state": {"method": "r²SCAN", "program": "dft", "energy_above_hull_meV_per_atom": 24, "magnetic_order": "none"}, "notes_on_the_results": {"notes": ["No r is given. A vibration at Γ is imaginary, at 50i cm⁻¹, so in r²SCAN the crystal would distort, unless zero-point motion or heat holds it. The ions' response is given only at a minimum. That vibration's kinetic energy is 66% Ge and 24% O.", "The remaining notes are on the crystal's structure and ground state.", "The crystal's relaxation moved far from the starting structure."]}, "run_times": {"this_property": ["r²SCAN DFPT Raman tensors and χ⁽²⁾ with their ground state (11 atoms, 20 k-points, 40-point k-mesh for the density and further k-points of its own for the field's response): 40 s on 16 vCPUs (Intel Xeon).", "r²SCAN DFPT Γ-point phonons, permittivity and Born charges with their ground state (11 atoms, 54 k-points, further k-points of its own for the field's response): 21 s on 16 vCPUs (AMD EPYC).", "Together these used 16 vCPU-minutes."]}}